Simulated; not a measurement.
{"property": "core-level binding energies and their shifts (XPS)", "surface": "bare W(110)", "species": "ZrCl4 (zirconium tetrachloride), adsorbed whole. Its Zr is bonded to 4 W of the surface; 3 of its Cl are each bonded to 1 W of the surface; 1 of its Cl is bonded to 3 W of the surface.", "structure_from": "r²SCAN+rVV10 in our DFT code relaxed it, after a search with a learned potential. It's the lowest structure found in which the adsorbate stays whole, and its reactions, which may lead lower, weren't searched for. In that functional it lies at -3.44 eV from the clean slab and the free adsorbate.", "series": ["Core levels after adsorption of compounds of Zr on bare W(110), changing the ligands", "Core levels after adsorption of the compounds MCl4 on bare W(110), changing the central atom M", "Core levels after adsorption of ZrCl4 on the close-packed faces of bare metals, changing the metal", "Core levels after adsorption of ZrCl4 on the metals, nitrides and oxides that meet in selective deposition, changing the surface"], "slab": "The slab was cut from the bulk crystal, with 4 atomic layers. The lowest 2 are held at the bulk's places. Here its cell has 64 W, Zr and 4 Cl in all, on 1.13 nm², which makes 0.88 of the added species per nm².", "definition": "A binding energy is the energy that takes one electron out of that atom's core shell, with the other electrons relaxed and the nuclei held, as in the main line of an X-ray photoelectron spectrum (XPS). It counts from the Fermi level. For a shift from a gas, the clean face's work function is added. A shift is this line less the other, so that a positive one is a higher binding energy. Its initial-state part is the change in the depth of the shell's Kohn–Sham level without a hole, and its final-state part is the rest, which is negative where the hole is better screened. Satellites, multiplets and vibrations are left out.", "method": "Plane-wave PAW DFT in VASP 6.6.1, in r²SCAN, RPBE and PBEsol, all on that one structure, with a cutoff of 450 eV, real-space projectors, Gaussian smearing of 0.15 eV, a Γ-centred 3×3 mesh, and the Coulomb kernel cut off across the vacuum. The PAW files are W_sv_GW, Zr_sv and Cl_GW. Each energy is the difference of two self-consistent total energies, with and without the hole (ΔSCF). The hole is spherical and has no spin, and the rest of the core is frozen. The runs have no spin. The electron goes to the Fermi level. Our own classical correction, for a charge and its mirror image with the calculated dipole, takes out the repulsion of the hole's periodic images. Charges are Bader's, from critic2, and count the hole's own. They're only a rough guide to a shift, since a hole makes its atom's basin swell, and the border between two atoms of one element moves easily. So a species' gain of Bader electrons overstates what the hole draws from the slab, most of all where its atom is bonded to the surface. A bond here is a distance within about 0.4 Å of the sum of two covalent radii.", "scale": "The calculation gives only differences, so each functional is made to match one measured line of each element, which no shift depends on: Zr 3d5/2 at 178.8 eV from the Fermi level in zirconium (as given by the X-Ray Data Booklet); Cl 2p3/2 at 207.39 eV in HCl gas (as given by Beach, 1985); W 4f7/2 at 31.4 eV from the Fermi level in tungsten (as given by the X-Ray Data Booklet).", "known_errors": "Our lab check was on faces of metals, clean and with atoms or small molecules. r²SCAN missed 19 measured shifts of the substrate's own top atoms by 0.07 eV on average, or 20% of their mean size (RPBE by 0.06 eV and PBEsol by 0.06 eV), and by 0.1 at most, and had the right sign in 15 of the 15 of 0.2 eV or more. It missed 34 binding energies by 0.20 eV on average, or 0.05% (RPBE by 0.26 eV and PBEsol by 0.27 eV), and by 0.7 at most. In a change of those from one species or surface to another it missed by 0.29 eV, or 23% of the changes' mean size. That met our own marks. It had no case like this one, with such a species on this sort of substrate, so these values' errors may be larger. A transition metal's own line in a compound is less sure: r²SCAN missed 6 measured shifts of Ti, Cr, Fe and Co between gases by 0.45 eV on average, or 18% (HSE06 by 0.30 eV). The scale of Zr is set in a metallic crystal, and carries over to other materials less well. On such scales r²SCAN's binding energies of gases were off from measurements by -0.1 to +0.1 eV for Sn, -1.2 to -0.3 eV for Ti, -1.1 to -0.3 eV for Cr, +0.3 to +0.4 eV for Fe and +0.2 to +0.9 eV for Co (at most 0.3%), and no other element was tested. A distance between such a line and another element's has that error too, and shifts between like compounds should be surer. On the molecules by which we chose the PAW files, r²SCAN's shifts differed on average from those of all-electron PySCF, whose whole core relaxes, by 0.05 eV for Zr (2%; 4 molecules; 0.05 eV in the final-state part alone), 0.09 eV for Cl (3%; 7 molecules; 0.03 eV in the final-state part alone) and 0.07 eV for W (1%; 4 molecules; 0.03 eV in the final-state part alone). In tests on Al, Cu or Ru, a line moved by 0.02 eV on average and 0.07 at most with the holes twice as far apart, at the same coverage (6 holes, in PBEsol); by 0.01 eV on average and 0.02 at most with a finer k-mesh (6 holes, in PBEsol); by 0.04 eV on average and 0.14 at most with a cutoff of 600 eV and exact projectors (6 holes, in r²SCAN). At the top of a tall species the holes' distance moved one by 0.11 eV. No thicker slab of a metal was tested. No shift of a surface species from a free molecule was checked against measurements, and such a one also has the error of the face's vacuum level. The lines are for this coverage, and include the field of the species in the other cells. In three PBEsol tests outside metals, a quarter of the coverage moved a line by 0.14 to 0.37 eV, or 14 to 27% of the species' change to the vacuum level. A line also depends on its structure: bonds 0.02 Å shorter moved one molecule's Hf 4f by 0.22 eV.", "doubts_on_the_structure": ["It counts as whole, but has 1 Zr–Cl bond stretched by over 18%, and so has gone part of the way to a reaction."], "substrate": {"about": "Its own lines are of a hole in a supercell of 64 atoms of the bulk crystal, at the slab's calculated lattice. The scales' crystals have lattices of their own, so even a pure metal's line can differ a little from the one that sets its scale.", "binding_energy_eV": {"W 4f7/2": {"r²SCAN": 31.39, "RPBE": 31.39, "PBEsol": 31.39}}, "clean_face's_work_function_eV": {"r²SCAN": 4.92, "RPBE": 4.68, "PBEsol": 4.92}, "work_function_with_the_species_in_r²SCAN_eV": 4.32}, "lines": [{"line": "Zr 3d5/2", "atom": "Zr1", "which_is": "Zr in ZrCl4, bonded to 4 Cl, and to 4 W of the surface", "atoms_like_it_with_itself": 1, "bond_lengths_ang": {"Cl": [2.5, 2.51, 2.51, 2.94], "surface W": [2.74, 2.87, 3.11, 3.12]}, "height_over_the_clean_face's_outermost_heavy_atom_ang": 2.3, "binding_energy_eV": {"r²SCAN": 179.67, "RPBE": 179.6, "PBEsol": 179.58}, "shifts": [{"from": "free ZrCl4's Zr bonded to 4 Cl", "eV": {"r²SCAN": -4.77, "RPBE": -4.71, "PBEsol": -4.46}, "initial-state_part_in_r²SCAN_eV": -1.32, "final-state_part_in_r²SCAN_eV": -3.45}], "in_r²SCAN": {"bader_charge_without_and_with_the_hole_e": [1.63, 1.2], "species'_gain_of_bader_electrons_with_the_hole": 1.31, "correction_for_the_hole's_images_already_included_eV": 0.0}}, {"line": "Cl 2p3/2", "atom": "Cl2", "which_is": "Cl in ZrCl4, bonded to Zr, and to 3 W of the surface", "atoms_like_it_with_itself": 1, "bond_lengths_ang": {"Zr": [2.94], "surface W": [2.57, 2.61, 2.76]}, "height_over_the_clean_face's_outermost_heavy_atom_ang": 2.0, "binding_energy_eV": {"r²SCAN": 199.67, "RPBE": 199.68, "PBEsol": 199.72}, "shifts": [{"from": "free ZrCl4's Cl bonded to Zr", "eV": {"r²SCAN": -1.41, "RPBE": -1.53, "PBEsol": -1.38}, "initial-state_part_in_r²SCAN_eV": 1.48, "final-state_part_in_r²SCAN_eV": -2.89}], "in_r²SCAN": {"bader_charge_without_and_with_the_hole_e": [-0.68, -0.14], "species'_gain_of_bader_electrons_with_the_hole": 0.57, "correction_for_the_hole's_images_already_included_eV": 0.0}}, {"line": "Cl 2p3/2", "atom": "Cl3", "which_is": "Cl in ZrCl4, bonded to Zr, and to W of the surface", "atoms_like_it_with_itself": 3, "bond_lengths_ang": {"Zr": [2.51], "surface W": [2.56]}, "height_over_the_clean_face's_outermost_heavy_atom_ang": 2.6, "binding_energy_eV": {"r²SCAN": 198.91, "RPBE": 198.95, "PBEsol": 198.98}, "shifts": [{"from": "free ZrCl4's Cl bonded to Zr", "eV": {"r²SCAN": -2.17, "RPBE": -2.26, "PBEsol": -2.11}, "initial-state_part_in_r²SCAN_eV": 0.36, "final-state_part_in_r²SCAN_eV": -2.53}], "in_r²SCAN": {"bader_charge_without_and_with_the_hole_e": [-0.67, -0.08], "species'_gain_of_bader_electrons_with_the_hole": 0.63, "range_of_the_like_atoms'_initial-state_shifts_from_this_one_eV": [-0.01, 0.21], "correction_for_the_hole's_images_already_included_eV": -0.01}}, {"line": "W 4f7/2", "atom": "W4", "which_is": "surface W bonded to 10 W, and to Cl and Zr of the species", "atoms_like_it_with_itself": 4, "bond_lengths_ang": {"W": "2.73 to 3.26", "species Cl": [2.55], "species Zr": [2.87]}, "height_over_the_clean_face's_outermost_heavy_atom_ang": 0.1, "binding_energy_eV": {"r²SCAN": 31.24, "RPBE": 31.26, "PBEsol": 31.27}, "shifts": [{"from": "the substrate's own line", "eV": {"r²SCAN": -0.15, "RPBE": -0.13, "PBEsol": -0.12}, "initial-state_part_in_r²SCAN_eV": -0.02, "final-state_part_in_r²SCAN_eV": -0.13}], "in_r²SCAN": {"bader_charge_without_and_with_the_hole_e": [0.09, -0.5], "range_of_the_like_atoms'_initial-state_shifts_from_this_one_eV": [-0.22, 0.14], "correction_for_the_hole's_images_already_included_eV": 0.0}}, {"line": "W 4f7/2", "atom": "W5", "which_is": "surface W bonded to 10 W, and to Cl of the species", "atoms_like_it_with_itself": 2, "bond_lengths_ang": {"W": "2.68 to 3.19", "species Cl": [2.57]}, "height_over_the_clean_face's_outermost_heavy_atom_ang": 0.0, "binding_energy_eV": {"r²SCAN": 31.2, "RPBE": 31.22, "PBEsol": 31.23}, "shifts": [{"from": "the substrate's own line", "eV": {"r²SCAN": -0.19, "RPBE": -0.18, "PBEsol": -0.16}, "initial-state_part_in_r²SCAN_eV": -0.04, "final-state_part_in_r²SCAN_eV": -0.15}], "in_r²SCAN": {"bader_charge_without_and_with_the_hole_e": [0.11, -0.46], "range_of_the_like_atoms'_initial-state_shifts_from_this_one_eV": [0.0, 0.05], "correction_for_the_hole's_images_already_included_eV": 0.0}}], "agreement_of_the_functionals": {"shifts_whose_sign_they_agree_on": 5, "shifts_whose_sign_they_disagree_on": 0, "their_mean_span": "0.14 eV, or 8% of the shifts' mean size"}, "clean_face's_top_atoms'_binding_energies_in_r²SCAN_eV": ["W bonded to 10 W, 0.0 Å deep: 31.16", "W bonded to 14 W, 2.2 Å deep: 31.40"], "structure": {"about": "In Å, with z along the outward normal. The atoms with lines are numbered, and the rest of the species and the slab's nearest atoms follow.", "cell_ang": [[10.951, 0.0, 0.0], [-3.65, 10.325, 0.0], [0.0, 0.0, 20.0]], "atoms": ["Zr1 0.00 0.00 0.00", "Cl2 -1.07 -2.72 -0.26", "Cl3 2.06 -1.41 0.33", "W4 1.03 1.50 -2.22", "W5 0.13 -3.75 -2.28", "Cl -2.03 1.42 0.39", "Cl 1.43 2.04 0.24", "W 1.91 -1.11 -2.21", "W -1.72 1.42 -2.16", "W -0.87 -1.15 -2.33", "W -0.82 -5.00 -4.45", "W 1.00 -6.29 -2.30", "W 1.00 -2.42 -4.45", "W 2.84 -3.70 -2.30", "W 1.92 2.76 -4.47", "W 0.08 4.08 -2.30", "W 3.78 1.47 -2.31", "W -2.66 -3.69 -2.29", "W 0.09 0.17 -4.47", "W 1.92 -5.00 -4.45", "W -0.81 2.74 -4.44", "W 2.82 0.18 -4.45", "W 2.85 4.07 -2.34", "W -1.72 -6.29 -2.30", "W -1.75 -2.44 -4.48"]}, "run_times": ["the ground state of a slab in VASP, in PBEsol and then RPBE and then r²SCAN (69 atoms): 2,522 s on 16 vCPUs (AMD EPYC).", "a core hole of a slab in VASP, in PBEsol and then RPBE and then r²SCAN, 5 runs (69 atoms): 4,944 to 8,064 s each on 16 vCPUs (AMD EPYC, Intel Xeon)."]}